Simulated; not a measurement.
{"formula": "Hf3TaC4", "space_group": "Cmmm", "property": "Bader charges", "method": {"name": "r²SCAN, with Bader's analysis of the density", "program": "our DFT code", "known_error": "In our tests on over 100 crystals, our DFT code's and VASP's mean charges of an element differed by 0.01 e in the median, and by about 0.3 e at most, in perchlorates, where our DFT code's match a calculation with all the electrons."}, "notes": ["A Bader charge is not an oxidation state: in a salt it's usually smaller, and in an alloy it also counts how the atoms share the space.", "Our own script averages the atoms' charges, and gives any maximum of the density on a bond between two like atoms of a non-metal or metalloid to those atoms.", "Electrons between the atoms, as in an electride, count as an atom's unless the density has a maximum there.", "The values leave out spin–orbit coupling."], "structure": {"cell": {"a": 6.501, "b": 9.166, "c": 3.245}, "sites": [["Hf", "2a", 0, 0, 0], ["Hf", "4f", 0.25, 0.25, 0.5], ["Ta", "2b", 0.5, 0, 0], ["C", "4h", 0.2569, 0, 0.5], ["C", "4i", 0, 0.2539, 0]], "relaxed_in": "r²SCAN", "starting_structure": "a calculated one from the Alexandria database"}, "values": {"mean_charges_e": {"Hf": 2.05, "Ta": 2.07, "C": -2.06}, "mean_basin_volumes_Å3": {"Hf": 10.9, "Ta": 11.2, "C": 13.2}}, "ground_state": {"method": "r²SCAN", "program": "our DFT code", "energy_above_hull_meV_per_atom": 0, "magnetic_order": "none"}, "run_times": {"this_property": ["Our DFT code, r²SCAN single point with Bader charges (8 atoms, 960 k-points): 23 s on 4 vCPUs (AMD EPYC)."]}}